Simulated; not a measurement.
{"formula": "BaNp2F11", "space_group": "Ima2", "property": "orbital make-up of the electronic states", "method": {"name": "r²SCAN+U (U = 1 eV on Np), with Löwdin's projections of the states", "program": "dft", "known_error": "We haven't tested it with a U on an f shell, and without a U another choice of orbitals often changes a share by 10 to 60% of itself, and typically moves a centre by 0.1 eV, or by 0.3 for an early metal's d and 0.7 for a metal's p."}, "notes": ["The DFT code projects the states on free atoms' orbitals, made orthogonal by Löwdin's method, and our own script averages over energy, so counts and shares are approximate.", "A shell's centre is the mean energy of the middle 80% of its filled states, over all its element's atoms, and its marks are the means around their 10% and 90% points. Its count includes its share of the bonds, so a formally empty shell has one too.", "What a shell has below the lowest energy that is counted, as in the 2s bands of N, O and F, is left out, so its count can be short.", "Energies are from the valence-band top, and states are counted down to −12 eV, or −17 for Ba 5p. A shell may have gaps between its marks, so its centre is a mean and needn't be a level. Weight in a distant band can pull a mark far out, and the centre too.", "The U lowers the filled states of the shell that it acts on and raises the empty ones, so these figures depend on its size.", "In reality the 5f states of Np are much changed by spin–orbit coupling and by correlation, which are left out, so their figures are only a rough guide.", "The shares of the highest filled and the lowest empty state are means over any states that are degenerate with them. Those within 0.3 eV can differ, since a flatter band nearby can outweigh that state.", "The rest of the states lies in shells that aren't named, such as most elements' outer s, or in no orbital, as between the atoms. Most metals' empty p shells aren't projected on, so their neighbours' counts and shares take in part of that weight.", "The empty d shell of Ba is projected on for the shares, and not for the counts.", "The d shells of Ba and Np are wide enough to take in part of the neighbours' states, so their weight in the filled states can be too high.", "These states are calculated without spin–orbit coupling, which would split Ba 5p.", "The remaining notes are on the crystal's structure and ground state.", "The ground state's moments on neptunium are the spins alone, without the orbital moments that spin–orbit coupling brings. The real moments on neptunium, and their order, may be quite different, or they may vanish.", "The ground state's two gaps alone don't show whether spin–orbit coupling has inverted the bands.", "With spin–orbit coupling a gap in r²SCAN+U is usually too narrow, unless the bands are inverted, so it needn't be nearer the real one than the gap without.", "r²SCAN+U can choose the wrong magnetic order, or give one to a crystal that really has none.", "With a U, an order of the f orbitals can distort a crystal far more than it really does."], "caution": "The crystal's structure or ground state is in some doubt; see the notes after the results.", "structure": {"cell": {"a": 12.212, "b": 8.495, "c": 10.698}, "sites": [["Ba", "4a", 0, 0, 0], ["Np", "4b", 0.25, 0.1406, 0.3268], ["Np", "4b", 0.25, 0.6481, 0.1857], ["F", "4b", 0.25, 0.0063, 0.5078], ["F", "4b", 0.25, 0.1407, 0.7299], ["F", "4b", 0.25, 0.6274, 0.7977], ["F", "8c", 0.1185, 0.5876, 0.3117], ["F", "8c", 0.1257, 0.093, 0.2004], ["F", "8c", 0.1264, 0.7288, 0.5807], ["F", "8c", 0.1287, 0.2482, 0.432]], "relaxed_in": "r²SCAN+U (U = 1 eV on Np)", "starting_structure": "a calculated one from the Alexandria database"}, "values": {"filled_shells": {"Ba 5p": {"electrons_per_atom": 5.9, "centre_eV": -10.6, "lower_mark_eV": -10.7, "upper_mark_eV": -9.3}, "Np 6d": {"electrons_per_atom": 1.2, "centre_eV": -4.92, "lower_mark_eV": -5.9, "upper_mark_eV": -3.6}, "Np 5f": {"electrons_per_atom": 3.5, "centre_eV": -2.0, "lower_mark_eV": -4.8, "upper_mark_eV": -0.1}, "F 2p": {"electrons_per_atom": 5.5, "centre_eV": -3.93, "lower_mark_eV": -5.5, "upper_mark_eV": -2.8}}, "shares_within_0.3_eV_of_the_valence_band_top_percent": {"Np 5f": 87, "F 2p": 12, "the rest": 1}, "shares_within_0.3_eV_of_the_conduction_band_bottom_percent": {"Np 5f": 82, "F 2p": 16, "the rest": 2}, "shares_of_the_highest_filled_state_percent": {"Np 5f": 84, "F 2p": 15, "the rest": 1}, "shares_of_the_lowest_empty_state_percent": {"Np 5f": 88, "F 2p": 10, "the rest": 1}, "other_spins_edge_below_the_valence_band_top_eV": 2.57, "other_spins_edge_above_the_conduction_band_bottom_eV": 0.81, "top_and_bottom_have_opposite_spins": false}, "ground_state": {"method": "r²SCAN+U", "program": "dft", "energy_above_hull_meV_per_atom": 11, "magnetic_order": "ferromagnetic", "kind_of_order_is_decided_in_this_method": false}, "notes_on_the_results": {"notes": ["The highest energy at which Ba 5p holds most of the states is −10.48 eV, and the next band begins 4.30 eV above that.", "The remaining notes are on the crystal's structure and ground state.", "The crystal's relaxation began in space group Ibam with 28 atoms in the primitive cell, and didn't keep that symmetry.", "The magnetic order is undecided, since the lowest states are too close to rank with confidence.", "The electrons with a U may settle in several states, and this is the lowest that a search found in this cell."]}, "run_times": {"this_property": ["r²SCAN+U single point with density of states, 2 runs (28 atoms, 5×5×5 k-mesh, 8×8×8 k-mesh for the density of states, spin-polarised): 4.8 to 5.7 min each on 16 vCPUs (AMD EPYC).", "Of these, the runs added for the analysis of the shells (methods run: r²SCAN+U) used 91 vCPU-minutes.", "Of these, the runs added for the analysis of the band edges (methods run: r²SCAN+U) used 77 vCPU-minutes.", "A calculation may also rest on runs that weren't added for it."]}}